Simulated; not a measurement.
{"formula": "SrMg5Bi4", "space_group": "P-3m1", "property": "dielectric response", "method": {"name": "r²SCAN perturbation theory for the field, and r²SCAN+rVV10 finite displacements for the vibrations, at 0 K", "program": "dft", "known_error": "In our tests against measurements, in r²SCAN, electronic permittivities of main-group and closed-shell compounds were typically 4% too high (65 crystals), and static ones from 20 to 40 were 16% off (20, mostly measured at room temperature)."}, "notes": ["In our tests on crystals that have gaps under 1.5 eV and no Pb or Bi, the electronic permittivity was up to 40% off.", "The indices and the reflectance, at normal incidence, hold well below the gap and above the vibrations, and the polarisability is by Clausius and Mossotti's relation. A single permittivity is a mean over directions, and the single index and the reflectance follow from the mean electronic permittivity. The principal indices are listed lowest first, and the birefringence is their spread.", "Tensors have x along a and y in the plane of a and b, and a Born tensor is that of the atom at its site's listed position, with a row for each direction of the field. An element's sites are numbered in the structure's order.", "The listed frequencies are harmonic, at Γ and transverse, with each degenerate set given once. Stability away from Γ wasn't calculated.", "The remaining notes are on the crystal's structure and ground state.", "Without spin–orbit coupling, the gap in r²SCAN+rVV10 of a compound of Pb, Bi or Po can be far wider than the real one, as it is in PbTe and Bi₂Te₃.", "With spin–orbit coupling a gap in r²SCAN+rVV10 is usually too narrow, so it needn't be nearer the real one than the gap without."], "caution": "Some of these results are doubtful; see the notes after them.", "structure": {"cell": {"a": 4.723, "c": 15.323}, "sites": [["Sr", "1a", 0, 0, 0], ["Mg", "1b", 0, 0, 0.5], ["Mg", "2d", "1/3", "2/3", 0.1981], ["Mg", "2d", "1/3", "2/3", 0.6747], ["Bi", "2d", "1/3", "2/3", 0.3935], ["Bi", "2d", "1/3", "2/3", 0.8673]], "relaxed_in": "r²SCAN+rVV10", "starting_structure": "a calculated one, made by putting other elements into a structure from the Materials Project or the Crystallography Open Database and relaxing it with the learned potential PET-OMat"}, "values": {"static_permittivity": 22.5, "electronic_permittivity": 12.2, "ionic_permittivity": 10.2, "refractive_index": 3.5, "principal_refractive_indices": [3.465, 3.465, 3.561], "birefringence": 0.097, "reflectance_below_the_gap": 0.308, "electronic_polarisability_Å3_per_formula_unit": 55.8, "static_permittivity_tensor": [[22.9, 0, 0], [0, 22.9, 0], [0, 0, 21.6]], "electronic_permittivity_tensor": [[12.0, 0, 0], [0, 12.0, 0], [0, 0, 12.7]], "born_charges_e": [{"site": "Sr", "mean": 2.66, "tensor": [[2.19, 0, 0], [0, 2.19, 0], [0, 0, 3.62]]}, {"site": "Mg1", "mean": 3.08, "tensor": [[3.34, 0, 0], [0, 3.34, 0], [0, 0, 2.55]]}, {"site": "Mg2", "mean": 1.57, "tensor": [[1.62, 0, 0], [0, 1.62, 0], [0, 0, 1.47]]}, {"site": "Mg3", "mean": 1.89, "tensor": [[1.96, 0, 0], [0, 1.96, 0], [0, 0, 1.74]]}, {"site": "Bi1", "mean": -3.21, "tensor": [[-3.47, 0, 0], [0, -3.47, 0], [0, 0, -2.69]]}, {"site": "Bi2", "mean": -3.12, "tensor": [[-2.88, 0, 0], [0, -2.88, 0], [0, 0, -3.61]]}], "infrared_active_frequencies_cm-1": [39, 74, 100, 118, 121, 167, 199, 217, 225, 238], "permittivity_that_each_adds": [0.42, 0.07, 1.08, 3.99, 2.1, 0.66, 1.65, 0.04, 0.1, 0.12], "other_optical_frequencies_cm-1": [36, 58, 60, 87, 199, 211, 225, 239], "highest_polar_longitudinal_frequency_cm-1": 243}, "ground_state": {"method": "r²SCAN+rVV10", "program": "dft", "energy_above_hull_meV_per_atom": 4, "magnetic_order": "none"}, "notes_on_the_results": {"notes": ["The least direct gap is only 0.71 eV in r²SCAN+rVV10, whose gaps are usually too narrow, and spin–orbit coupling is left out, so the electronic permittivity and the figures that follow from it may be far off.", "Of the 10.2 that the ions add to the mean permittivity, 3.99 comes from the vibration at 118 cm⁻¹ (kinetic energy 89% Mg and 11% Bi), 2.10 from that at 121 cm⁻¹ (67% Sr, 22% Bi and 10% Mg) and 1.65 from that at 199 cm⁻¹ (91% Mg). The lowest vibration that adds 0.1 or more is at 39 cm⁻¹ (78% Bi and 12% Mg), and adds 0.42. The polar vibrations' mean frequency, weighted by what each adds and taken over inverse squares, is 107 cm⁻¹.", "The lowest optical vibration's kinetic energy is 91% Bi, and the highest one's 92% Mg.", "Spin–orbit coupling closes the gap in r²SCAN+rVV10, so these values, which leave it out, may be far off.", "The structure's symmetry forbids piezoelectricity."]}, "run_times": {"this_property": ["r²SCAN+rVV10 finite-difference Γ-point phonons with their ground state (10 atoms, 144 k-points): 58 s on 16 vCPUs (AMD EPYC).", "r²SCAN DFPT permittivity and Born charges with their ground state (10 atoms, 144 k-points, 864-point k-mesh for the density and further k-points of its own for the field's response): 2.0 min on 16 vCPUs (AMD EPYC).", "Together these used 47 vCPU-minutes."]}}